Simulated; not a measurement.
{"formula": "Y5Ni2Pd", "space_group": "I4/mcm", "property": "magnetic ground state among collinear orders", "method": {"name": "r²SCAN", "program": "dft", "known_error": "On metals with no moment on V to Ni or in an f shell in our tests, it told rightly whether a magnet has a net moment or is an antiferromagnet in 4 of 7, gave moments to 7 of 18 that have no magnetic order, and made weak magnets' moments several times too large. Its competing phases and elements may have used any of our builds. Put on one zero, their energies agreed within 0.13 meV per atom in nine of ten, but about one magnetic run in fifty ended in another state."}, "notes": ["The moments are spins alone, and a site's is that within a sphere whose radius is about 0.4 of its atom's shortest bond.", "A label such as Y2 counts that element's sites, in the structure's order.", "The polarisation is averaged over about 0.1 eV.", "This is the lowest state found from eight collinear starts."], "caution": "Some of these results are doubtful; see the notes after them.", "structure": {"cell": {"a": 7.474, "c": 13.335}, "sites": [["Y", "4c", 0, 0, 0], ["Y", "16l", 0.1653, 0.6653, 0.1395], ["Ni", "8h", 0.376, 0.876, 0], ["Pd", "4a", 0, 0, 0.25]], "relaxed_in": "r²SCAN", "starting_structure": "a calculated one from the Alexandria database"}, "values": {"magnetic_order": "ferromagnetic", "kind_of_order_is_decided_in_this_method": false, "net_moment_μB_per_formula_unit": 0.61, "magnetisation_T": 0.038, "site_moments_μB": {"Y2": 0.04}, "spin_polarisation_at_fermi_level_percent": 12}, "ground_state": {"method": "r²SCAN", "program": "dft", "energy_above_hull_meV_per_atom": 29}, "notes_on_the_results": {"notes": ["Its moments are too faint for the states to be ranked, so the kind of order isn't decided.", "DFT often gives a metal weak moments that the real one lacks, so this one's may not be real."]}}